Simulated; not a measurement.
{"formula": "Sb2O3", "space_group": "Pccn", "property": "point defect", "of": {"defect": "O vacancy", "site": ["O", "4c", 0.25, 0.25, 0.0247]}, "method": {"name": "HSE06 supercell at one k-point, with the atoms held where r²SCAN left them after a search in PBEsol, and corrected for its size", "program": "VASP 6.6.1, with our DFT code for the band gap and the permittivities, and pydefect 0.10.1 for the correction", "known_error": "Seven anion vacancies' levels were 0.5 eV from measured ones on average."}, "notes": ["VASP then ran HSE06 on four of the defect's structures and on the perfect cell, with the atoms held. Those are the states that were stable in r²SCAN or might become so, and the hybrid hasn't tested any other charge. The valence-band top is the perfect cell's highest level, moved by r²SCAN's step from its k-point to the true top, and the gap of 3.2 eV is HSE06's by our DFT code. These values leave out spin–orbit coupling, which hardly changes the ground state's gap.", "The remaining notes are on the crystal's structure and ground state.", "The gap in r²SCAN is typically 20 to 30% too narrow, by our tests."], "caution": "Some of these results are doubtful; see the notes after them.", "values": {"host_band_gap_eV": 3.19, "stable_charges": [2, 0], "further_charges_may_be_stable": true, "transition_levels": [{"charges": "+2/0", "above_valence_band_eV": 2.08, "below_conduction_band_eV": 1.11}]}, "structure": {"cell": {"a": 5.029, "b": 12.519, "c": 5.438}, "sites": [["Sb", "8e", 0.0465, 0.1274, 0.1786], ["O", "4c", 0.25, 0.25, 0.0247], ["O", "8e", 0.152, 0.0592, 0.8567]], "relaxed_in": "r²SCAN", "starting_structure": "a measured one from the Crystallography Open Database"}, "ground_state": {"method": "r²SCAN", "program": "our DFT code", "energy_above_hull_meV_per_atom": 0, "magnetic_order": "none"}, "notes_on_the_results": {"notes": ["Charges from +2 to 0 were calculated, in a supercell of 80 atoms whose images lie 10.9 Å apart. There, at one mean-value k-point, away from Γ, VASP relaxed eight defect structures with PBEsol, and then, with r²SCAN, the best at each charge that the defect held. A relaxation stops, often at its first step in the second functional, once it is predicted to gain under 4 meV more in the first or 8 meV in the second, and that gain is counted. One that runs out of steps may have up to 50 meV left. The size correction (after Kumagai and Oba) uses a static permittivity taken as 13 to over 200 by axis. In our DFT code's perturbation theory with r²SCAN a polar vibration is too near zero in frequency to fix the permittivity, and that vibration is taken as real and very soft. Of two sites it is on the one that is lowest at a charge of +2, by 0.03 eV in PBEsol. Its other charges were started only there, and on another site its levels may differ.", "As the Fermi level rises through the gap, the defect's charge goes from +2 to 0. (+2/0) lies 2.08 eV above the valence-band top and 1.11 eV below the conduction-band bottom. It takes more than one electron at once (negative U), and there the charge +1 lies 0.58 eV higher. No negative state was found to be stable in the gap.", "Counting from the valence-band top, the study from r²SCAN's energies, in the same gap, has (+2/0) at 2.03 eV.", "At a charge of +2, its 2 nearest Sb (at first 2.03 Å away) move about 0.5 Å outwards. At a charge of 0, its 2 nearest Sb (at first 2.03 Å away) move about 0.3 Å inwards.", "No run was made at a negative charge, since the search stops where PBEsol shows no level of the defect's own for more electrons, so such a state isn't ruled out.", "HSE06 often makes so wide a gap too narrow, by a few tenths of an eV or, in the widest, by over 2 eV, so levels may lie further from one edge or both than is given, and one just inside the true gap may be missed.", "Another form of this crystal is 2 meV per atom lower, so this one may be unstable to a distortion that this supercell can't hold."]}, "run_times": {"this_property": ["Our DFT code, r²SCAN single point, 2 runs (20 atoms): 15 s (36 k-points) and 28 s (120 k-points) on 4 vCPUs (AMD EPYC).", "Our DFT code, HSE06 single point (20 atoms, 36 k-points): 77 s on 16 vCPUs (AMD EPYC).", "Our DFT code, r²SCAN single point with band energies (20 atoms, 64 k-points, bands at 4 k-points): 23 s on 4 vCPUs (AMD EPYC).", "Our DFT code, r²SCAN DFPT Γ-point phonons, permittivity and Born charges with their ground state (20 atoms, 48 k-points, further k-points of its own for the field's response): 67 s on 16 vCPUs (AMD EPYC).", "Our DFT code, r²SCAN DFPT Γ-point phonons with their ground state (20 atoms, 160 k-points): 1.9 min on 16 vCPUs (AMD EPYC).", "pydefect, finite-size charge corrections, 15 runs: 3 to 9 s each on 4 vCPUs, summing to 69 s.", "Its runs, timed or not, include those on the perfect crystal, and the semilocal search for the defect's structures."]}}